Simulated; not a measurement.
{"formula": "SiAs4Se8", "space_group": "F-43m", "property": "point defect", "of": {"defect": "interstitial H"}, "method": {"name": "HSE06 supercell at one k-point, with the atoms held where r²SCAN+rVV10 left them after a search in PBEsol, and corrected for its size", "program": "VASP 6.6.1, with our DFT code for the band gap and the permittivities, and pydefect 0.10.1 for the correction", "known_error": "Hydrogen's levels were 0.09 eV from measured ones on average in eight semiconductors."}, "notes": ["Charges from +1 to −1 were calculated, in a supercell of 52 atoms whose images lie 10.9 Å apart. There, at one mean-value k-point, away from Γ, VASP relaxed twelve defect structures with PBEsol, and then, with r²SCAN+rVV10, the best at each charge that the defect held. A relaxation stops, often at its first step in the second functional, once it is predicted to gain under 4 meV more in the first or 8 meV in the second, and that gain is counted. One that runs out of steps may have up to 50 meV left. The size correction (after Kumagai and Oba) uses a static permittivity of 28.", "Only its likeliest places were calculated, so a lower one may have been missed. Only the nearest neighbours are listed, so longer bonds may be left out.", "A shallow level's depth isn't the hybrid's own, since the model takes its mass and permittivity from the study in r²SCAN."], "caution": "The crystal's structure or ground state is in some doubt; see the notes after the results.", "structure": {"cell": {"a": 10.911}, "sites": [["Si", "4a", 0, 0, 0], ["As", "16e", 0.3853, 0.3853, 0.3853], ["Se", "16e", 0.1207, 0.1207, 0.1207], ["Se", "16e", 0.6193, 0.6193, 0.6193]], "relaxed_in": "r²SCAN+rVV10", "starting_structure": "a calculated one from the Open Quantum Materials Database"}, "values": {"host_band_gap_eV": 1.03, "stable_charges": [1, 0], "transition_levels": [{"charges": "+1/0", "above_valence_band_eV": 1.03, "below_conduction_band_eV": 0.0, "kind": "shallow donor"}]}, "ground_state": {"method": "r²SCAN+rVV10", "program": "our DFT code", "energy_above_hull_meV_per_atom": 49, "magnetic_order": "none"}, "notes_on_the_results": {"notes": ["VASP then ran HSE06 on three of the defect's structures and on the perfect cell, with the atoms held. Those are the states that were stable in r²SCAN or might become so, and the hybrid hasn't tested any other charge. The valence-band top is the perfect cell's highest level, moved by r²SCAN's step from its k-point to the true top, and the gap of 1.0 eV is HSE06's by our DFT code.", "As the Fermi level rises through the gap, the defect's charge goes from +1 to 0. (+1/0) is shallow: no deeper state of its electron was found, and a hydrogen-like model with a calculated band mass of 0.22 free-electron masses binds it by under 0.01 eV. No negative state was found to be stable in the gap (though the crossing (+1/−1) lies only 0.09 eV inside the conduction band).", "Counting from the valence-band top, the study from r²SCAN+rVV10's energies, in the same gap, has (+1/−1) at 0.92 eV.", "At a charge of +1, it has 1 Se at 1.51 Å.", "The remaining notes are on the crystal's structure and ground state.", "At its size, the gap in r²SCAN+rVV10 is typically 20 to 40% too narrow, by our tests, and can be under half the real one."]}, "run_times": {"this_property": ["Our DFT code, r²SCAN single point, 2 runs (13 atoms): 17 s (5×5×5 k-mesh) and 18 s (3×3×3 k-mesh) on 4 vCPUs (Intel Xeon Platinum 8259CL).", "Our DFT code, r²SCAN single point with band energies, 2 runs (13 atoms, 4×4×4 k-mesh): 17 s (bands at 21 k-points) and 30 s (bands at 34 k-points) on 4 vCPUs.", "Our DFT code, HSE06 single point (13 atoms, 4×4×4 k-mesh): 64 s on 16 vCPUs (AMD EPYC).", "Our DFT code, r²SCAN single point with band energies (13 atoms, 4×4×4 k-mesh, bands at 4 k-points): 14 s on 4 vCPUs (AMD EPYC).", "Our DFT code, r²SCAN DFPT Γ-point phonons, permittivity and Born charges with their ground state (13 atoms, 4×4×4 k-mesh, 6×6×6 k-mesh for the density and further k-points of its own for the field's response): 80 s on 16 vCPUs (AMD EPYC).", "pydefect, finite-size charge corrections, 14 runs: 2 to 3 s each on 4 vCPUs (AMD EPYC), summing to 32 s.", "Its runs, timed or not, include those on the perfect crystal, and the semilocal search for the defect's structures."]}}